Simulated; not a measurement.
{"formula": "Ag(NO3)2", "space_group": "C2/c", "property": "phonon spectrum", "method": {"name": "harmonic phonons by finite displacements in r²SCAN+rVV10", "program": "Our DFT code for the forces and phonopy 4.13 for the dynamical matrices, with our own scripts for the force constants, their interpolation and the sums", "known_error": "In our tests of r²SCAN, 11 of 136 crystals with a measured structure had an imaginary mode, and in 7 crystals whose lowest mode was at 20i to 73i cm⁻¹, VASP's lay within 9 cm⁻¹ of it. Those tests had phonopy's usual interpolation, and not this one, which hasn't been tested against measurement. It's least sure for the softest sound waves, which it can make too stiff or too soft, above all in layers, chains or molecules."}, "notes": ["The force constants are from frozen waves at 6 distinct wavevectors, on a superlattice that is at least 12 Å across. The softest waves were calculated again with more k-points.", "The band gap in r²SCAN+rVV10 is too small for Born charges, so the LO–TO splitting is left out near Γ, and the top of each band of modes may be too low. So may the highest frequency, and any gap between the bands may be too wide or not be real.", "The zone's boundary is listed only where a wave doubles the cell.", "A negative frequency is an imaginary one.", "Wavevectors q are in the reciprocal axes of the conventional cell. After ≡ comes the shortest equivalent one.", "The remaining notes are on the crystal's structure and ground state.", "A non-collinear magnetic order, of which none was calculated, may be lower.", "Without a U, the gap in r²SCAN+rVV10 of a compound with moments on an open d shell can be several times too narrow.", "r²SCAN+rVV10 can choose the wrong magnetic order, or give one to a crystal that really has none."], "caution": "Some of these results are doubtful; see the notes after them.", "structure": {"cell": {"a": 8.279, "b": 9.443, "c": 7.256, "beta": 120.66}, "sites": [["Ag", "4e", 0, 0.0916, 0.25], ["N", "8f", 0.2396, 0.3442, 0.2069], ["O", "8f", 0.1246, 0.0755, 0.6604], ["O", "8f", 0.1449, 0.3715, 0.0185], ["O", "8f", 0.2212, 0.237, 0.2975]], "relaxed_in": "r²SCAN+rVV10", "starting_structure": "a calculated one from the Alexandria database"}, "values": {"has_imaginary_modes": true, "most_imaginary_frequency_cm-1": -19, "most_imaginary_at": "q = (1, 0, 0) ≡ (0, 1, 0)", "highest_frequency_cm-1": 1552, "optical_frequencies_at_gamma_cm-1": [31, 33, 44, 50, 51, 57, 62, 92, 95, 101, 110, 110, 114, 117, 118, 128, 130, 131, 145, 164, 170, 176, 179, 338, 340, 342, 347, 691, 692, 703, 704, 732, 734, 743, 746, 776, 776, 778, 779, 1044, 1049, 1056, 1058, 1203, 1213, 1224, 1224, 1487, 1515, 1536, 1549], "frequencies_at_zone_boundary_cm-1": {"q = (1, 0, 0) ≡ (0, 1, 0)": [-19, -18, 31, 35, 49, 70, 71, 76, 85, 87, 98, 104, 107, 113, 117, 126, 131, 147, 152, 153, 163, 165, 178, 188, 199, 203, 240, 260, 267, 290, 700, 700, 704, 705, 741, 742, 743, 744, 775, 777, 778, 779, 1050, 1051, 1057, 1058, 1191, 1197, 1236, 1237, 1501, 1512, 1515, 1528], "q = (1/2, 1/2, 0)": [-12, 15, 35, 41, 44, 48, 55, 56, 73, 73, 84, 103, 107, 109, 110, 124, 129, 134, 135, 145, 155, 165, 166, 171, 191, 194, 266, 271, 340, 344, 692, 701, 703, 705, 738, 739, 743, 743, 777, 777, 777, 778, 1047, 1052, 1055, 1060, 1206, 1224, 1230, 1233, 1492, 1517, 1520, 1540], "q = (1/2, 1/2, 1/2)": [-10, 24, 35, 43, 45, 53, 62, 69, 71, 84, 86, 90, 110, 113, 116, 121, 122, 134, 138, 149, 150, 160, 168, 168, 188, 198, 268, 272, 340, 344, 692, 700, 703, 705, 737, 739, 742, 744, 777, 777, 778, 778, 1047, 1050, 1056, 1059, 1207, 1219, 1222, 1238, 1493, 1515, 1527, 1536], "q = (1, 0, 1/2)": [8, 8, 39, 39, 69, 69, 78, 78, 88, 88, 91, 91, 114, 114, 118, 118, 139, 139, 149, 149, 166, 166, 181, 181, 201, 201, 252, 252, 282, 282, 700, 700, 705, 705, 741, 741, 743, 743, 776, 776, 779, 779, 1050, 1050, 1058, 1058, 1193, 1193, 1236, 1236, 1508, 1508, 1520, 1520], "q = (0, 0, 1/2)": [15, 15, 31, 31, 50, 50, 60, 60, 71, 71, 78, 78, 102, 102, 115, 115, 122, 122, 132, 132, 138, 138, 161, 161, 178, 178, 340, 340, 344, 344, 692, 692, 703, 703, 734, 734, 744, 744, 776, 776, 778, 778, 1048, 1048, 1057, 1057, 1206, 1206, 1226, 1226, 1511, 1511, 1547, 1547]}, "dispersion_cm-1": {"(ζ, 0, 0)": {"ζ = 0": [0, 0, 0, 31, 33, 44, 50, 51, 57, 62, 92, 95, 101, 110, 110, 114, 117, 118, 128, 130, 131, 145, 164, 170, 176, 179, 338, 340, 342, 347, 691, 692, 703, 703, 732, 734, 743, 746, 776, 776, 778, 779, 1044, 1049, 1056, 1058, 1203, 1213, 1224, 1224, 1487, 1515, 1536, 1549], "ζ = 1/2*": [9, 32, 34, 35, 56, 62, 62, 70, 70, 77, 91, 91, 96, 106, 119, 121, 126, 130, 140, 148, 150, 152, 165, 170, 180, 182, 302, 305, 317, 320, 695, 695, 704, 705, 738, 739, 743, 744, 777, 777, 777, 778, 1049, 1050, 1056, 1060, 1210, 1212, 1228, 1234, 1499, 1506, 1531, 1536], "ζ = 1": [-19, -18, 31, 35, 49, 70, 71, 76, 85, 87, 98, 104, 107, 113, 117, 126, 131, 147, 152, 153, 163, 165, 178, 188, 199, 203, 240, 260, 267, 290, 700, 700, 704, 705, 741, 742, 743, 744, 775, 777, 778, 779, 1050, 1051, 1057, 1058, 1191, 1197, 1236, 1237, 1501, 1512, 1515, 1528]}, "(0, ζ, 0)": {"ζ = 0": [0, 0, 0, 31, 33, 44, 50, 51, 57, 62, 92, 95, 101, 110, 110, 114, 117, 118, 128, 130, 131, 145, 164, 170, 176, 179, 338, 340, 342, 347, 691, 692, 703, 703, 732, 734, 743, 746, 776, 776, 778, 779, 1044, 1049, 1056, 1058, 1203, 1213, 1224, 1224, 1487, 1515, 1536, 1549], "ζ = 1/2*": [-9, 15, 32, 46, 51, 63, 65, 70, 71, 72, 82, 88, 104, 112, 116, 120, 127, 137, 141, 142, 155, 162, 164, 170, 172, 178, 298, 310, 312, 321, 695, 696, 704, 704, 737, 740, 742, 745, 775, 777, 778, 779, 1047, 1050, 1057, 1058, 1199, 1213, 1227, 1232, 1491, 1512, 1532, 1534], "ζ = 11/12*": [-20, -16, 29, 37, 48, 70, 71, 75, 85, 87, 97, 103, 107, 113, 117, 126, 131, 146, 153, 153, 163, 165, 176, 187, 196, 201, 243, 262, 269, 292, 700, 700, 704, 705, 741, 742, 743, 744, 775, 777, 778, 779, 1049, 1051, 1057, 1058, 1192, 1197, 1236, 1237, 1500, 1512, 1516, 1528], "ζ = 1": [-19, -18, 31, 35, 49, 70, 71, 76, 85, 87, 98, 104, 107, 113, 117, 126, 131, 147, 152, 153, 163, 165, 178, 188, 199, 203, 240, 260, 267, 290, 700, 700, 704, 705, 741, 742, 743, 744, 775, 777, 778, 779, 1050, 1051, 1057, 1058, 1191, 1197, 1236, 1237, 1501, 1512, 1515, 1528]}, "(0, 0, ζ)": {"ζ = 0": [0, 0, 0, 31, 33, 44, 50, 51, 57, 62, 92, 95, 101, 110, 110, 114, 117, 118, 128, 130, 131, 145, 164, 170, 176, 179, 338, 340, 342, 347, 691, 692, 703, 703, 732, 734, 743, 746, 776, 776, 778, 779, 1044, 1049, 1056, 1058, 1203, 1213, 1224, 1224, 1487, 1515, 1536, 1549], "ζ = 1/4*": [11, 12, 24, 36, 37, 43, 55, 61, 63, 65, 85, 89, 100, 105, 114, 115, 119, 120, 130, 131, 134, 142, 161, 166, 177, 178, 339, 341, 341, 346, 691, 692, 702, 703, 733, 735, 743, 745, 776, 776, 778, 779, 1046, 1049, 1056, 1058, 1204, 1211, 1225, 1226, 1500, 1513, 1536, 1551], "ζ = 1/2": [15, 15, 31, 31, 50, 50, 60, 60, 71, 71, 78, 78, 102, 102, 115, 115, 122, 122, 132, 132, 138, 138, 161, 161, 178, 178, 340, 340, 344, 344, 692, 692, 703, 703, 734, 734, 744, 744, 776, 776, 778, 778, 1048, 1048, 1057, 1057, 1206, 1206, 1226, 1226, 1511, 1511, 1547, 1547]}}, "density_of_states": {"bin_width_cm-1": 100, "percent_of_modes": [22, 26, 3, 5, 0, 0, 4, 19, 0, 0, 7, 1, 7, 0, 1, 6], "percent_imaginary": 0.8}, "mean_frequency_cm-1": null, "zero_point_energy_meV_per_atom": null, "vibrational_entropy_J_per_K_mol_atoms": null, "isochoric_heat_capacity_J_per_K_mol_atoms": null}, "ground_state": {"method": "r²SCAN+rVV10", "program": "our DFT code", "energy_above_hull_meV_per_atom": 52, "magnetic_order": "antiferromagnetic"}, "notes_on_the_results": {"notes": ["For the interpolation, each force constant is shared among its pair's periodic images, with weights that fall as the seventh power of their distance, and the shares are then adjusted to meet Born and Huang's conditions of rotational invariance and zero stress. That leaves the modes at the superlattice's own wavevectors as they were calculated.", "With so small a gap the electrons are smeared by 0.15 eV, as a metal's are, which can put some of them across it.", "There are imaginary modes at 3 of the 6 wavevectors that were calculated. The lowest calculated mode is 19i cm⁻¹ at the zone-boundary point q = (1, 0, 0) ≡ (0, 1, 0). It has 80% of its kinetic energy on O and 15% on N. O moves furthest. So the crystal would probably distort at 0 K, unless zero-point motion prevents it. Heat can make such a structure stable, which harmonic phonons can't show.", "The sums over the modes don't count as values, since they need every mode to be real. With every imaginary mode, which is 0.8% of all, taken as a real one of the same size, the sums over the zone give a mean frequency of 518 cm⁻¹, a zero-point energy of 96.3 meV per atom, and at 298 K an entropy of 24.8 and a heat capacity of 15.9 J/(K·mol of atoms). The lowest gap in the spectrum runs from 203 to 240 cm⁻¹.", "The forces are those of its calculated antiferromagnetic order at 0 K.", "The dispersion's lines are in the reciprocal axes of the conventional cell, and run from Γ up to the wave that doubles the primitive cell. A point with * is interpolated, which is least sure for the lowest branches, and can make a real mode imaginary, or an imaginary one real. A mode with * that lies below the lowest calculated one may be the interpolation's own error. Without the LO–TO splitting, its longitudinal modes may be too low at ζ = 0, and any interpolated point is less sure.", "The remaining notes are on the crystal's structure and ground state.", "The crystal's strongest bonds, judged by their lengths, formed layers before its relaxation, and now form a three-dimensional network.", "The crystal lies 52 meV per atom above another structure of this formula, one built by analogy with a form of PdN₂O₆, in space group P2_1/c."]}, "run_times": {"this_property": ["Our DFT code, r²SCAN+rVV10 single point, 194 runs (spin-polarised): from 29 s (36 atoms, 96 k-points) to 3.0 min (72 atoms, 90 k-points) on 16 vCPUs (AMD EPYC), summing to 5.4 h.", "phonopy, phonon spectrum and thermal properties from given force constants (18 atoms): 3 s on 4 vCPUs (AMD EPYC).", "phonopy, phonon spectrum and thermal properties from given force constants (18 atoms): 5 s on 1 vCPU (Intel Xeon).", "phonopy, phonon density of states from given force constants (18 atoms): 2 s on 1 vCPU (Intel Xeon).", "phonopy, phonon dispersion from given force constants (18 atoms): 1 s on 1 vCPU (Intel Xeon).", "Together these used 86 vCPU-hours."]}}